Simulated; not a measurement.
{"formula": "CaFe2Ga2C", "space_group": "P4/mmm", "property": "magnetocrystalline anisotropy and orbital moments", "method": {"name": "r²SCAN with spin–orbit coupling, in the projected form, by second variation, summed by tetrahedra, without the spins' canting", "program": "dft", "known_error": "On 20 ferromagnetic metals in our tests, given their measured structures and orders, it had the measured easy direction for 16 and the anisotropy constant within a factor of two for 10, but another order can reverse its sign. r²SCAN has no unique form for spins that can tilt. On 60 random magnets with small cells, in the DFT code but with smearing, older PAW data and coarser k-meshes, the spin–orbit part in its multicollinear form, which we trust less, differed from the projected form's by a median of 21%, and had the other sign for 6."}, "notes": ["In the calculated order, spins are opposed in half of the Fe–Fe pairs at 2.76 Å and in all at 3.90 Å. The real crystal's pattern can be another.", "The anisotropy is for 0 K, and includes the dipolar energy. We haven't tested the orbital moments against measurements.", "The remaining notes are on the crystal's structure and ground state.", "r²SCAN puts the magnetic metals Cr, Fe and Co too low in energy beside many of their compounds, so one that has been made can seem unstable, most of all where that element is among its competing phases.", "r²SCAN can give a metal moments that are too large, or that the real one lacks, and can choose the wrong order."], "caution": "Some of these results are doubtful; see the notes after them.", "values": {"anisotropy_constant_MJ_per_m3": 0.062, "anisotropy_energy_meV_per_magnetic_atom": 0.017, "easy_axis": "c", "hard_axis": "[1 −1 0]", "direction_is_clear_of_the_k_point_error": true, "orbital_moments_μB": {"spins along c": {"Fe": 0.03}, "spins along [110]": {"Fe": 0.045}}}, "structure": {"cell": {"a": 3.898, "c": 5.661}, "sites": [["Ca", "1a", 0, 0, 0], ["Fe", "2e", 0, 0.5, 0.5], ["Ga", "2h", 0.5, 0.5, 0.2236], ["C", "1b", 0, 0, 0.5]], "relaxed_in": "r²SCAN", "starting_structure": "a calculated one from the Alexandria database"}, "ground_state": {"method": "r²SCAN", "program": "dft", "energy_above_hull_meV_per_atom": 168, "magnetic_order": "antiferromagnetic"}, "notes_on_the_results": {"notes": ["Spin–orbit coupling is added to the collinear state by second variation. In r²SCAN the spin moments within atomic spheres are Fe ±1.99 μB.", "The easiest direction is c. Spins along [110] cost 0.0166 meV per magnetic atom more, and along [1 −1 0], the hardest, 0.0434. The barrier between the first two is K = 0.062 MJ/m³, to within about 0.016 from the k-points and how they are summed. The order has less symmetry than the crystal, and these directions are for one of its domains.", "In meV per magnetic atom, the energy along [110] less that along c is made of −0.0103 from spin–orbit coupling in second variation with smearing, −0.0088 from removing the smearing and +0.0357 from the dipolar fields between the atoms (without a sample's shape). Half the change in each element's spin–orbit energy is Ca +0.0001, Fe −0.0432, Ga +0.0308, C +0.0003. That splits what two elements cause together equally between them, and would add up to the first part if second order were exact. The shares leave out what removing the smearing adds, so they are at best a rough guide to which element causes the anisotropy.", "Orbital moments are means over a site's atoms, projected on orthogonalised (Löwdin) atomic orbitals, in second variation, and positive where parallel to the atom's spin.", "The elements' parts nearly cancel, so second variation may be far off a self-consistent result.", "The dipolar part is summed over the spin density of the run without spin–orbit coupling. It leaves out each atom's field on itself, taking an atom to be all the points that lie nearest to it. With touching spheres as the atoms, it would be +0.0355 meV per magnetic atom, in place of +0.0357.", "In its projected form, r²SCAN sees the spin density only along the direction that is being tested, so a tilt of the spins away from that direction has no exchange field. Symmetry lets the spins cant when they lie along some of these directions. The projected form leaves out the energy of that canting, which can exceed the whole anisotropy, and reverse its sign.", "The finest k-mesh has 2,000 points. The directions' energies are summed on it by tetrahedra, which have no smearing but converge more slowly with the k-mesh. The density, the spin and orbital moments and the elements' shares have a Gaussian smearing of 0.1 eV. The PAW data and the cutoff, of 561 eV, are the defaults of the DFT code.", "The remaining notes are on the crystal's structure and ground state.", "In its magnetic order, a distortion strains the crystal by up to 1.3%, which is averaged out in the structure that is given."]}, "run_times": {"this_property": ["r²SCAN single point (12 atoms, 250 k-points, spin-polarised): 47 s on 4 vCPUs (Intel Xeon).", "NumPy and SciPy, dipolar sum over the spin density: 8 s on 4 vCPUs (Intel Xeon).", "r²SCAN single point with force-theorem magnetic anisotropy, continued from the converged state (12 atoms, 250 k-points, 2,000-point k-mesh for the non-self-consistent bands, spin-polarised): 13 min on 4 vCPUs (Intel Xeon).", "Together these used 54 vCPU-minutes."]}}